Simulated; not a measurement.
{"formula": "BiAlTeO6", "space_group": "P-31c", "property": "Seebeck coefficient against doping and temperature", "of": {"carriers": "electrons"}, "method": {"name": "Boltzmann equation at a constant relaxation time, on HSE06's bands with spin–orbit coupling, as our own script fitted them to its levels and r²SCAN's", "program": "The DFT code and BoltzTraP2 26.3.1", "known_error": "In our only tests with gaps over 1 eV in r²SCAN, on three oxides and TiCoSb, whose gaps reach 2.2 eV, it fell short of all 14 measured coefficients, typically by a third. Our checks add no k-points between the lines that a note describes, so a value can occasionally be off by several times what they show, above all where many bands cross near an edge, as in a supercell."}, "notes": ["Each mass is that of one parabolic band with as many electrons and the same conductivity or Seebeck coefficient.", "The values without an axis are for grains of all orientations side by side.", "While one sign of carrier conducts, the coefficient depends on how the relaxation time changes with energy, and not on its length. The second set of values has scattering in proportion to the density of states, which in doped crystals missed measurements by more, nearly always falling short, and sometimes had the wrong sign.", "Doping only moves the Fermi level in the static crystal's bands, which is crude at 10²¹ per cm³. Phonon drag and polarons are left out, and whether the crystal can be so doped or so heated isn't calculated.", "The remaining notes are on the crystal's structure and ground state.", "With spin–orbit coupling a gap in r²SCAN is usually too narrow, so it needn't be nearer the real one than the gap without."], "values": {"net_doping_per_cm3": [1e+18, 1e+19, 1e+20, 1e+21], "seebeck_coefficient_microvolt_per_K": {"300 K": [-403, -213, -76, -45], "600 K": [-514, -320, -160, -80], "900 K": [-603, -407, -230, -103]}, "seebeck_coefficient_with_scattering_by_density_of_states_microvolt_per_K": {"300 K": [-353, -166, -29, 15], "600 K": [-439, -243, -68, 25], "900 K": [-502, -305, -119, 12]}, "seebeck_coefficient_by_axis_microvolt_per_K": {"a": {"300 K": [-403, -212, -74, -44], "600 K": [-512, -318, -157, -78], "900 K": [-600, -404, -226, -101]}, "c": {"300 K": [-404, -214, null, -48], "600 K": [-519, -325, -167, -84], "900 K": [-611, -415, -238, -108]}}, "conductivity_over_relaxation_time_1e18_per_ohm_m_s": {"300 K": [0.054, 0.53, 4.7, 29], "600 K": [0.048, 0.47, 4.2, 25], "900 K": [0.037, 0.37, 3.3, 21]}, "conductivity_over_relaxation_time_by_axis_1e18_per_ohm_m_s": {"a": {"300 K": [0.056, 0.55, 4.8, 28], "600 K": [0.049, 0.48, 4.3, 24], "900 K": [0.038, 0.37, 3.3, 20]}, "c": {"300 K": [0.05, 0.5, 4.5, 31], "600 K": [0.045, 0.45, 4.1, 27], "900 K": [0.036, 0.36, 3.3, 22]}}, "fermi_level_above_the_conduction_band_bottom_eV": {"300 K": [-0.06, 0.01, 0.14, 0.36], "600 K": [-0.17, -0.05, 0.11, 0.33], "900 K": [-0.33, -0.15, 0.04, 0.29]}, "conductivity_mass_in_electron_masses": {"300 K": [0.52, 0.53, 0.6, 0.98], "600 K": [0.59, 0.6, 0.67, 1.1], "900 K": [0.76, 0.77, 0.84, 1.4]}, "seebeck_mass_in_electron_masses": {"300 K": [0.49, 0.5, 0.56, 1.5], "600 K": [0.59, 0.6, 0.73, 1.4], "900 K": [0.78, 0.79, 0.89, 1.2]}, "highest_power_factor_over_relaxation_time_1e10_W_per_m_K2_s": {"300 K": null, "600 K": 17, "900 K": 25}, "doping_at_that_power_factor_per_cm3": {"300 K": null, "600 K": 6e+20, "900 K": 5e+20}, "seebeck_coefficient_at_that_power_factor_microvolt_per_K": {"300 K": null, "600 K": -96, "900 K": -135}, "with_a_coefficient_of_at_least_100_microvolt_per_K": {"highest_power_factor_over_relaxation_time_1e10_W_per_m_K2_s": {"300 K": 2.8, "600 K": 17}, "doping_at_that_power_factor_per_cm3": {"300 K": 3e+19, "600 K": 6e+20}, "seebeck_coefficient_at_that_power_factor_microvolt_per_K": {"300 K": -129, "600 K": -100}}, "gap_of_these_bands_eV": 3.28}, "structure": {"cell": {"a": 5.078, "c": 10.037}, "sites": [["Bi", "2b", 0, 0, 0], ["Al", "2c", "1/3", "2/3", 0.25], ["Te", "2d", "2/3", "1/3", 0.25], ["O", "12i", 0.0024, 0.3749, 0.1447]], "relaxed_in": "r²SCAN", "starting_structure": "a calculated one from the Alexandria database"}, "ground_state": {"method": "r²SCAN", "program": "dft", "energy_above_hull_meV_per_atom": 0, "magnetic_order": "none"}, "notes_on_the_results": {"notes": ["The bands are r²SCAN's, corrected by a fit to HSE06's own levels at 38 k-points. Near the edges the fit misses a point that is left out of it by about 2 meV, on average.", "The bands have a gap of 3.28 eV, against a gap of 2.59 eV in r²SCAN with spin–orbit coupling.", "Within 0.3 eV of their bottom, the conduction bands have minima at Γ (one valley) and at a point near k = (0.33, 0.33, 0.39) (2 valleys, 0.22 eV higher). Here k is in the reciprocal axes of the conventional cell. Valleys with a barrier of under 15 meV between them count as one. Where two bands cross, the interpolation can make the crossing look like a valley.", "The sums count the calculated bands' states within 1.2 eV of the band edges, with BoltzTraP2's limit on the Fermi function's argument (fd._FD_XMAX) set to 60. For the second set, our script finds the mean squared velocity at each energy in bins of 0.005 meV, on up to eight randomly shifted k-meshes.", "BoltzTraP2 interpolated the bands from 399 k-points that symmetry leaves distinct, and misses further points near the edges by about 1 meV. The crystal's lattice planes lie up to 10.0 Å apart, so each k-point near a band edge was put on a line of 16 across the zone, at right angles to those planes. As a check, the sums were repeated with lines of half as many, and with a Fourier series that is smoother from one line to the next, each time with other random shifts. That changes the given tables of Seebeck coefficients and conductivities by 5% or less, with a coefficient's size taken as at least 86 μV/K and at most 500. Any that it changes by over 5%, or doesn't give, is null, as is an axis's coefficient wherever its conductivity is. So is any mass or power factor that rests on one, or itself changes by over 10%, or whose best doping isn't settled.", "The highest power factor is sought among the dopings of 10¹⁷ to 10²¹ per cm³ that give the coefficient the carriers' own sign, and leave the Fermi level within 0.5 eV of the gap. At 600 K its coefficient is under 100 μV/K in size, so the carriers' own conduction of heat would leave a poor thermoelectric.", "The remaining notes are on the crystal's structure and ground state.", "Without spin–orbit coupling, a wide gap in r²SCAN of an oxide of Bi is typically within about 10% of the measured edge of absorption."]}, "run_times": {"this_property": ["r²SCAN+SOC single point with band energies, 4 runs (18 atoms, 48 k-points): from 12 s (bands at 18 k-points) to 91 s (bands at 106 k-points) on 16 vCPUs (Intel Xeon), summing to 2.3 min.", "Gaussian-process model of a hybrid's correction to the bands, 3 runs: 1 s each on 4 vCPUs (AMD EPYC), summing to 3 s.", "HSE06+SOC single point with band energies, 3 runs (18 atoms, 32 k-points, light settings): from 4.1 min to 6.5 min (both of those: bands at 9 k-points) on 16 vCPUs (Intel Xeon), summing to 16 min.", "r²SCAN+SOC single point with band energies, 3 runs (18 atoms, 48 k-points): from 23 s to 25 s (both of those: bands at 91 k-points) on 16 vCPUs (Intel Xeon), summing to 72 s.", "BoltzTraP2, band interpolation and Boltzmann transport, 3 runs (18 atoms, 4 bands): from 14 s to 17 s (both of those: 399 irreducible k-points) on 4 vCPUs (AMD EPYC), summing to 46 s.", "BoltzTraP2, band interpolation and search for valleys (18 atoms, 4 bands, 131 irreducible k-points): 3 s on 4 vCPUs (AMD EPYC).", "Together these used 5.2 vCPU-hours."]}}